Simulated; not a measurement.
{"series": "The resistance of grain boundaries in CoSi2 (fluorite): the misorientation of the (111) twin, on other planes through [1-10]", "what_changes": "the plane's inclination to (111). A member keeps its usual name, which may be another description of the same boundary.", "about": "These values are gathered from the members' own records, and the series may have further members that aren't given here. A pair of members is compared in the methods that have both. The methods disagree on it if two put it in opposite orders, each by more than any stated margin, and it's otherwise too close to tell if one is within that margin. Signs are counted likewise. A percentage is null where the mean size is within the margin. Agreement between methods doesn't show that they're right.", "quantities": [{"quantity": "the specific resistance at 300 K, in fΩ m²", "methods_and_checks": ["Landauer transmission from plane-wave DFT, in r²SCAN, PBEsol and LAK (the meta-GGA of Lebeda, Aschebrock and Kümmel), across one flat, ordered boundary that r²SCAN relaxed from potentials' proposals. The resistance leaves out the perfect crystals' ballistic one. We found no usable measurement of the resistance of a boundary or fault in such a compound. On elemental metals' clean boundaries this method missed its lab check, as in earlier studies, since real polycrystals resisted up to several times as much."], "members": [{"member": "Σ3 (110)/(114)[1-10] asymmetric tilt boundary, at 35.3°", "note": "Few or none of the search's random starts led straight to this form, so a lower one may well exist.", "r²SCAN": 1.7, "PBEsol": 1.64, "LAK": 1.78}, {"member": "Σ3 (55-1)/(117)[1-10] asymmetric tilt boundary, at 43.3°", "note": "The bicrystal in which it was searched was distorted even in its grains' middles, so thicker grains may have another form. In the transmission's longer slab r²SCAN leaves a force of 0.11 eV/Å on a relaxed atom.", "r²SCAN": 1.71, "PBEsol": 1.64, "LAK": 1.8}, {"member": "Σ3 (22-1)/(001)[1-10] asymmetric tilt boundary, at 54.7°", "note": "Few or none of the search's random starts led straight to this form, so a lower one may well exist. In the transmission's longer slab r²SCAN leaves a force of 0.12 eV/Å on a relaxed atom.", "r²SCAN": 2.74, "PBEsol": 2.54, "LAK": 2.91}, {"member": "Σ3 (112)[1-10] symmetric tilt boundary, at 90°", "r²SCAN": 1.73, "PBEsol": 1.63, "LAK": 1.83}], "agreement": {"margin": 0.02, "all methods": {"on_each_member's_sign": {"agree": 4, "disagree": 0}, "on_each_pair's_order": {"agree": 3, "disagree": 0, "too_close_to_tell": 3}}, "PBEsol against r²SCAN": {"on_each_member's_sign": {"agree": 4, "disagree": 0}, "on_each_pair's_order": {"agree": 3, "disagree": 0, "too_close_to_tell": 3}, "mean_difference": -0.108, "mean_absolute_difference_as_percent_of_the_mean_size": 5.5, "mean_absolute_difference_in_changes_between_members_as_percent_of_their_mean_size": 14.3}, "LAK against r²SCAN": {"on_each_member's_sign": {"agree": 4, "disagree": 0}, "on_each_pair's_order": {"agree": 4, "disagree": 0, "too_close_to_tell": 2}, "mean_difference": 0.11, "mean_absolute_difference_as_percent_of_the_mean_size": 5.6, "mean_absolute_difference_in_changes_between_members_as_percent_of_their_mean_size": 8.9}}}]}